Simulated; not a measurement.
{"formula": "Mg3Sb2", "space_group": "P-3m1", "property": "point defect", "of": {"defect": "Fe on Mg's site", "site": ["Mg", "2d", "1/3", "2/3", 0.3666]}, "method": {"name": "r²SCAN+rVV10 supercell at one k-point, searched from several starting structures in PBEsol, corrected for its size, and set against HSE06's band edges", "program": "VASP 6.6.1, with our DFT code for the band edges and the permittivity, and pydefect 0.10.1 for the correction", "known_error": "Twenty-nine levels of Ti to Cu, nearly all in tetrahedral semiconductors, were 0.2 eV from measured ones on average, but both in gaps of over 3.5 eV were 0.8 too high; formation energies were 0.5 eV off for Schottky and Frenkel pairs, nearly all in halides, and a like calculation of neutral oxygen vacancies was 0.8 eV off."}, "notes": ["Charges from +2 to −2 were calculated, in a supercell of 50 atoms whose images lie 10.7 Å apart. There, at one mean-value k-point, away from Γ, VASP relaxed 27 defect structures with PBEsol, and then, with r²SCAN+rVV10, the best at each charge that the defect held. A relaxation stops, often at its first step in the second functional, once it is predicted to gain under 4 meV more in the first or 8 meV in the second, and that gain is counted. One that runs out of steps may have up to 50 meV left. The size correction (after Kumagai and Oba) uses a static permittivity of 25 to 27 by axis. Of two sites it is on the one that is lowest at a charge of 0, by 0.54 eV in PBEsol. Its other charges were started only there, and on another site its levels may differ.", "The remaining notes are on the crystal's structure and ground state.", "A real form can lie above another if it is made at high pressure or temperature. DFT can also misrank two forms, as r²SCAN puts rutile above anatase, and hcp Co above bcc.", "Without spin–orbit coupling, a narrow gap in r²SCAN+rVV10 of a compound of Sb, Te, Hg or Tl can be too wide as well as too narrow.", "With spin–orbit coupling a gap in r²SCAN+rVV10 is usually too narrow, so it needn't be nearer the real one than the gap without."], "caution": "Some of these results are doubtful; see the notes after them.", "values": {"host_band_gap_eV": 0.62, "stable_charges": [1, 0, -1], "further_charges_may_be_stable": true, "transition_levels": [{"charges": "+1/0", "above_valence_band_eV": 0.09, "below_conduction_band_eV": 0.53}, {"charges": "0/-1", "above_valence_band_eV": 0.51, "below_conduction_band_eV": 0.11}], "formation_energy_with_fermi_level_at_valence_band_top_eV": {"+1": 1.04, "0": 1.12, "-1": 1.64}, "formation_energy_with_fermi_level_in_mid_gap_eV": 1.12, "growth_for_these_energies": {"favours_the_defect": "most", "chemical_potentials_from_elements_at_0_K_eV": {"Fe": 0.0, "Mg": -0.81}, "in_equilibrium_with": ["elemental Fe", "elemental Sb"]}, "unpaired_electrons": {"+1": 5, "0": 4, "-1": 3}}, "structure": {"cell": {"a": 4.554, "c": 7.216}, "sites": [["Mg", "1a", 0, 0, 0], ["Mg", "2d", "1/3", "2/3", 0.3666], ["Sb", "2d", "1/3", "2/3", 0.7721]], "relaxed_in": "r²SCAN+rVV10", "starting_structure": "a measured one from the Crystallography Open Database"}, "ground_state": {"method": "r²SCAN+rVV10", "program": "our DFT code", "energy_above_hull_meV_per_atom": 7, "magnetic_order": "none"}, "notes_on_the_results": {"notes": ["Aligned by the mean electrostatic potential, HSE06's valence-band top lies 0.16 eV below r²SCAN+rVV10's, and its conduction-band bottom 0.06 eV below r²SCAN+rVV10's, whose gap is 0.52 eV with the supercell's settings. These values leave out spin–orbit coupling, which narrows the ground state's gap by 0.12 eV. Unless it is said below, a deep level stays put while those edges move, so its depth changes by that edge's shift.", "At a charge of 0, with four unpaired electrons and 94% of the atoms' spin on one Fe, it has 4 Sb at 2.72 to 2.76 Å and 3 Mg at 2.97 to 3.10 Å, where Mg had 4 Sb at 2.81 to 2.93 Å and 3 Mg at 3.26 Å, and lies 0.3 Å off the site. At a charge of −1, with three unpaired electrons and 98% of the atoms' spin on one Fe, it has 4 Sb at 2.76 to 2.79 Å and 3 Mg at 2.90 to 2.93 Å, where Mg had 4 Sb at 2.81 to 2.93 Å and 3 Mg at 3.26 Å, and lies 0.4 Å off the site. At a charge of +1, with five unpaired electrons and 86% of the atoms' spin on one Fe, it has 4 Sb at 2.68 to 2.71 Å and 3 Mg at 3.12 Å, where Mg had 4 Sb at 2.81 to 2.93 Å and 3 Mg at 3.26 Å, and lies 0.3 Å off the site.", "Where Fe has a partly filled d or f shell, its levels are less sure, since r²SCAN misplaces such a shell. At a charge of +2 a state with four unpaired electrons lay lowest in PBEsol, but had some of its charge in a band. So the one that was kept, with no unpaired electrons, may be an excited state, and that charge more stable than it seems.", "With the Fermi level at the valence-band top, the formation energy is 2.46 eV at a charge of +2. By these runs that charge is never stable, and in a larger cell the defect may not keep it.", "The level (+1/0) lies inside r²SCAN's own valence band, and would leave the gap if it moved with that edge to HSE06's. The level (+1/0) lies so near the valence-band top that the charge +1 may not be stable. The level (0/−1) lies so near the conduction-band bottom that the charge −1 may not be stable. An electron that might trap itself beside it wasn't sought. Only the nearest neighbours are listed, so longer bonds may be left out.", "The remaining notes are on the crystal's structure and ground state.", "The crystal lies 7 meV per atom above another structure of this formula, one from the Materials Project in space group Ia-3."]}, "run_times": {"this_property": ["Our DFT code, r²SCAN single point, 2 runs (5 atoms): 3 s (100 k-points) and 4 s (320 k-points) on 4 vCPUs (AMD EPYC).", "Our DFT code, r²SCAN single point with band energies, 4 runs (5 atoms): from 4 s (240 k-points, bands at 12 k-points) to 7 s (240 k-points, bands at 118 k-points) on 4 vCPUs (AMD EPYC), summing to 23 s.", "Our DFT code, HSE06 single point with band energies (5 atoms, 144 k-points, bands at 2 k-points): 33 s on 16 vCPUs (AMD EPYC).", "Our DFT code, r²SCAN DFPT Γ-point phonons, permittivity and Born charges with their ground state (5 atoms, 144 k-points, 1,152-point k-mesh for the density and further k-points of its own for the field's response): 46 s on 16 vCPUs (AMD EPYC).", "pydefect, finite-size charge corrections, 27 runs: 2 to 4 s each on 4 vCPUs, summing to 68 s.", "Its runs, timed or not, include those on the perfect crystal, and any on an element, but not those behind its hull of competing phases."]}}